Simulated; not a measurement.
{"formula": "ScNi4Pt", "space_group": "F-43m", "property": "Bader charges", "method": {"name": "r²SCAN, with Bader's analysis of the density", "program": "our DFT code", "known_error": "In our tests on over 100 crystals, our DFT code's and VASP's mean charges of an element differed by 0.01 e in the median, and by about 0.3 e at most, in perchlorates, where our DFT code's match a calculation with all the electrons."}, "notes": ["A Bader charge is not an oxidation state: in a salt it's usually smaller, and in an alloy it also counts how the atoms share the space.", "Our own script averages the atoms' charges, and gives any maximum of the density on a bond between two like atoms of a non-metal or metalloid to those atoms.", "Electrons between the atoms, as in an electride, count as an atom's unless the density has a maximum there.", "The values leave out spin–orbit coupling.", "The remaining notes are on the crystal's structure and ground state.", "r²SCAN can give a metal moments that are too large, or that the real one lacks, and can choose the wrong order."], "structure": {"cell": {"a": 6.711}, "sites": [["Sc", "4a", 0, 0, 0], ["Ni", "16e", 0.6237, 0.6237, 0.6237], ["Pt", "4c", 0.25, 0.25, 0.25]], "relaxed_in": "r²SCAN", "starting_structure": "a calculated one from the Alexandria database"}, "values": {"mean_charges_e": {"Sc": 1.65, "Ni": -0.18, "Pt": -0.93}, "mean_basin_volumes_Å3": {"Sc": 9.6, "Ni": 11.6, "Pt": 19.7}}, "ground_state": {"method": "r²SCAN", "program": "our DFT code", "energy_above_hull_meV_per_atom": 18, "magnetic_order": "ferromagnetic"}, "run_times": {"this_property": ["Our DFT code, r²SCAN single point with Bader charges (6 atoms, 12×12×12 k-mesh, spin-polarised): 53 s on 4 vCPUs (AMD EPYC)."]}}